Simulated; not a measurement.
{"formula": "Eu2Sc2Ge2O", "space_group": "I4/mmm", "property": "orbital make-up of the electronic states", "method": {"name": "r²SCAN, with Löwdin's projections of the states", "program": "our DFT code", "known_error": "In our tests on 61 crystals, our DFT code and VASP agreed within 0.05 eV on a centre and 1 point on a share nine times in ten, but another choice of orbitals often changes a share by 10 to 60% of itself, and typically moves a centre by 0.1 eV, or by 0.3 for an early metal's d and 0.7 for a metal's p."}, "notes": ["Our DFT code projects the states on free atoms' orbitals, made orthogonal by Löwdin's method, and our own script averages over energy, so counts and shares are approximate.", "A shell's centre is the mean energy of the middle 80% of its filled states, over all its element's atoms, and its marks are the means around their 10% and 90% points. Its count includes its share of the bonds, so a formally empty shell has one too.", "What a shell has below the lowest energy that is counted, as in the 2s bands of N, O and F, is left out, so its count can be short.", "Energies are from the Fermi level, and states are counted down to −12 eV, or −17 for Ge 4s. A shell may have gaps between its marks, so its centre is a mean and needn't be a level. Weight in a distant band can pull a mark far out, and the centre too.", "Densities of states are of both spins, and are converged to about 5%, except beside narrow peaks and in dips. Those at the Fermi level are averaged over about 0.1 eV, so beside a steep edge they take in its tail.", "The rest of the states lies in shells that aren't named, such as most elements' outer s, or in no orbital, as between the atoms. Most metals' empty p shells aren't projected on, so their neighbours' counts and shares take in part of that weight.", "The d shells of Eu and Sc are wide enough to take in part of the neighbours' states, so their weight in the filled states and at the Fermi level can be too high.", "These states are calculated without spin–orbit coupling, which would split Eu 4f.", "The remaining notes are on the crystal's structure and ground state.", "r²SCAN can make the volume of a compound of divalent Eu 5% too small. It also binds trivalent Eu too weakly, by about 0.6 eV for each Eu atom beyond its usual error, in our test against measurement.", "r²SCAN can choose the wrong magnetic order in a metal."], "caution": "The crystal's structure or ground state is in some doubt; see the notes after the results.", "values": {"filled_shells": {"Eu 5d": {"electrons_per_atom": 1.5, "centre_eV": -2.93, "lower_mark_eV": -8.3, "upper_mark_eV": -0.7}, "Eu 4f": {"electrons_per_atom": 6.8, "centre_eV": -0.39, "lower_mark_eV": -0.5, "upper_mark_eV": -0.3}, "Sc 3d": {"electrons_per_atom": 1.6, "centre_eV": -2.93, "lower_mark_eV": -7.2, "upper_mark_eV": -0.8}, "Ge 4s": {"electrons_per_atom": 1.3, "centre_eV": -8.35, "lower_mark_eV": -8.9, "upper_mark_eV": -7.0}, "Ge 4p": {"electrons_per_atom": 3.3, "centre_eV": -2.01, "lower_mark_eV": -3.2, "upper_mark_eV": -1.0}, "O 2p": {"electrons_per_atom": 4.9, "centre_eV": -6.19, "lower_mark_eV": -6.9, "upper_mark_eV": -5.5}}, "states_at_the_fermi_level_per_eV_per_atom": 0.17, "mean_states_per_eV_per_atom_in_ranges_from_the_fermi_level": {"−1.5 to 0 eV": 1.59, "−0.3 to 0 eV": 0.87, "0 to 0.3 eV": 0.37, "0 to 1.5 eV": 0.74}, "shares_at_the_fermi_level_percent": {"Eu 4f": 40, "Ge 4p": 22, "Sc 3d": 21, "Eu 5d": 12, "O 2p": 2, "Ge 4s": 1, "the rest": 3}, "states_at_the_fermi_level_per_eV_per_atom_of_its_element": {"Eu 5d": 0.073, "Eu 4f": 0.24, "Sc 3d": 0.12, "Ge 4s": 0.005, "Ge 4p": 0.13, "O 2p": 0.019}}, "structure": {"cell": {"a": 4.351, "c": 15.887}, "sites": [["Eu", "4e", 0, 0, 0.1712], ["Sc", "4c", 0, 0.5, 0], ["Ge", "4e", 0, 0, 0.3777], ["O", "2a", 0, 0, 0]], "relaxed_in": "r²SCAN", "starting_structure": "a guess, made by putting other elements into another crystal's structure, and relaxing or resizing it with learned potentials"}, "ground_state": {"method": "r²SCAN", "program": "our DFT code", "energy_above_hull_meV_per_atom": 0, "magnetic_order": "ferromagnetic", "kind_of_order_is_decided_in_this_method": false}, "notes_on_the_results": {"notes": ["Within 1.5 eV of the Fermi level the density of states, per eV and atom and averaged over about 0.1 eV, is highest (7.57) at −0.40 eV. It stays above half of that from −0.53 to −0.28 eV. Within 1.5 eV of the Fermi level it is lowest (0.15) at +0.05 eV.", "The remaining notes are on the crystal's structure and ground state.", "The magnetic order is undecided, since the lowest states are too close to rank with confidence.", "r²SCAN puts europium's filled 4f states too high, which often closes a gap, and then makes its magnetic order unreliable. In that functional the crystal's electrons nearly fill whole bands, so the real one may well be a semiconductor."]}, "run_times": {"this_property": ["Our DFT code, r²SCAN single point with density of states (7 atoms, 9×9×9 k-mesh, 16×16×16 k-mesh for the density of states, spin-polarised): 97 s on 16 vCPUs (Intel Xeon)."]}}